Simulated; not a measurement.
{"formula": "Ca2RuGa2", "space_group": "Immm", "property": "Bader charges", "method": {"name": "r²SCAN, with Bader's analysis of the density", "program": "our DFT code", "known_error": "In our tests on over 100 crystals, our DFT code's and VASP's mean charges of an element differed by 0.01 e in the median, and by about 0.3 e at most, in perchlorates, where our DFT code's match a calculation with all the electrons."}, "notes": ["A Bader charge is not an oxidation state: in a salt it's usually smaller, and in an alloy it also counts how the atoms share the space.", "Our own script averages the atoms' charges, and gives any maximum of the density on a bond between two like atoms of a non-metal or metalloid to those atoms.", "Electrons between the atoms, as in an electride, count as an atom's unless the density has a maximum there."], "values": {"mean_charges_e": {"Ca": 1.35, "Ru": -1.45, "Ga": -0.63}, "mean_basin_volumes_Å3": {"Ca": 14.8, "Ru": 31.4, "Ga": 24.5}}, "structure": {"cell": {"a": 4.136, "b": 5.752, "c": 9.253}, "sites": [["Ca", "4i", 0, 0, 0.3027], ["Ru", "2b", 0, 0.5, 0.5], ["Ga", "4g", 0, 0.2411, 0]], "relaxed_in": "r²SCAN", "starting_structure": "a calculated one from the Alexandria database"}, "ground_state": {"method": "r²SCAN", "program": "our DFT code", "energy_above_hull_meV_per_atom": 45, "magnetic_order": "none"}, "run_times": {"this_property": ["Our DFT code, r²SCAN single point with Bader charges (5 atoms, 864 k-points): 17 s on 4 vCPUs (AMD EPYC)."]}}